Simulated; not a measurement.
{"formula": "Sc3InO", "space_group": "Cm", "property": "electric field gradients and quadrupole couplings", "method": {"name": "r²SCAN", "program": "dft", "known_error": "In our tests on 74 crystals, none a known magnet or with a U, 83 quadrupole couplings lay typically 10% from the measured ones, but small ones can be far off, and in four salts with nearly degenerate d orbitals Fe's Mössbauer splittings were mostly 1.6 to 3 times too large."}, "notes": ["The gradients are for atoms at rest. Vzz is the tensor's principal value of largest size. A coupling is the size of eQVzz/h, for the isotope's tabulated quadrupole moment Q (Stone, IAEA, INDC(NDS)-0833, 2021). A site's number counts its element's sites in the structure's order.", "Spin–orbit coupling is left out, which can move the gradients at and beside In. In our tests it moved some heavy elements' by next to nothing, and Bi's in Bi₂Se₃ by over half.", "The gradients are those of the magnetic state, whose order, uneven filling of the orbitals or slight distortion can give a site a gradient or an asymmetry that the structure's symmetry forbids. Where it makes a site's atoms differ, the largest is given. An NQR line leaves out the hyperfine field of that order, which would split it."], "caution": "Some of these results are doubtful; see the notes after them.", "values": {"sites": {"Sc1": {"Vzz_1e21_V_per_m2": -4.42, "asymmetry": 0.34, "isotope": "45Sc", "quadrupole_coupling_size_MHz": 23.5, "highest_NQR_line_MHz": 4.98}, "Sc2": {"Vzz_1e21_V_per_m2": -5.97, "asymmetry": 0.32, "isotope": "45Sc", "quadrupole_coupling_size_MHz": 31.7, "highest_NQR_line_MHz": 6.73}, "Sc3": {"Vzz_1e21_V_per_m2": -5.76, "asymmetry": 0.17, "isotope": "45Sc", "quadrupole_coupling_size_MHz": 30.6, "highest_NQR_line_MHz": 6.54}, "Sc4": {"Vzz_1e21_V_per_m2": -2.0, "asymmetry": 0.97, "isotope": "45Sc", "quadrupole_coupling_size_MHz": 10.6, "highest_NQR_line_MHz": 2.05}, "In1": {"Vzz_1e21_V_per_m2": 9.57, "asymmetry": 0.31, "Vzz_axis": "towards a neighbouring In", "isotope": "115In", "quadrupole_coupling_size_MHz": 179, "highest_NQR_line_MHz": 29.6}, "In2": {"Vzz_1e21_V_per_m2": 9.11, "asymmetry": 0.37, "Vzz_axis": "at 76° to its shortest bond (to Sc)", "isotope": "115In", "quadrupole_coupling_size_MHz": 170, "highest_NQR_line_MHz": 28.0}, "O1": {"Vzz_1e21_V_per_m2": -0.72, "asymmetry": 0.19, "isotope": "17O", "quadrupole_coupling_size_MHz": 0.446, "highest_NQR_line_MHz": 0.133}, "O2": {"Vzz_1e21_V_per_m2": -0.93, "asymmetry": 0.13, "isotope": "17O", "quadrupole_coupling_size_MHz": 0.574, "highest_NQR_line_MHz": 0.172}}}, "structure": {"cell": {"a": 10.659, "b": 6.367, "c": 7.697, "beta": 133.25}, "sites": [["Sc", "2a", 0, 0, 0], ["Sc", "2a", 0.4327, 0, 0.338], ["Sc", "4b", 0.163, 0.2535, 0.8235], ["Sc", "4b", 0.2549, 0.2458, 0.5111], ["In", "2a", 0.5039, 0, 0.9971], ["In", "2a", 0.9303, 0, 0.3444], ["O", "2a", 0.1968, 0, 0.0114], ["O", "2a", 0.7102, 0, 0.6702]], "relaxed_in": "r²SCAN", "starting_structure": "a calculated one from the Alexandria database"}, "ground_state": {"method": "r²SCAN", "program": "dft", "energy_above_hull_meV_per_atom": 90, "magnetic_order": "ferromagnetic", "kind_of_order_is_decided_in_this_method": false}, "notes_on_the_results": {"notes": ["By Löwdin's projections, In1's p orbital along the axis of Vzz holds 0.84 electrons, and the two across it 1.02 each on average; In2's p orbital along the axis of Vzz holds 0.86 electrons, and the two across it 1.02 each on average. These counts move charge from anions to cations, so they compare only between sites with like neighbours, and to about 0.03 electron. In our tests an imbalance of under 0.2 electron followed the gradient poorly.", "At Sc1, Sc2, Sc3, Sc4, O1 and O2, a coarser mesh of k-points may change the gradient by up to a quarter, or by 0.04 × 10²¹ V/m² where it is small.", "Where the asymmetry is near 1, Vzz's sign and axis say little.", "The remaining notes are on the crystal's structure and ground state.", "The crystal lies 90 meV per atom above another structure of this formula, one from OQMD in space group Pm-3m.", "The magnetic order is undecided, since the lowest states are too close to rank with confidence. DFT often gives a metal weak moments that the real one lacks, so this one's may not be real."]}, "run_times": {"this_property": ["r²SCAN single point with electric field gradients, 2 runs (10 atoms, spin-polarised): 2.3 min (10×10×10 k-mesh) and 5.1 min (13×13×13 k-mesh) on 16 vCPUs (Intel Xeon).", "r²SCAN single point (10 atoms, 500 k-points, spin-polarised): 95 s on 16 vCPUs (Intel Xeon).", "Together these used 2.4 vCPU-hours."]}}